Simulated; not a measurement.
{"subject": "Diffusion of Si in place of Ta, with one Ta vacancy, along the Σ13 (31-40) twin boundary of TaN (WC type)", "series": ["Vacancies, alone or with a guest, diffusing along the Σ13 (31-40) twin boundary of TaN (WC type), in which the moving element changes", "Diffusion of Si in place of Ta, with one Ta vacancy, along grain boundaries of TaN (WC type), in which the boundary changes"], "method": "Plane-wave PAW r²SCAN, at a cutoff of 510 eV, with no spin–orbit coupling, zero-point energy, tunnelling or entropy. The periodic cell has 216 sites and one defect, 8.7 Å from its images. Its size is fixed, as are the atoms at its second boundary, 13.0 Å away. The perfect crystal's cell has 128 sites, and meshes that are about as dense. The perfect crystal's lowest form was also relaxed in r²SCAN in a cell of 432 sites. That changes its lowest energy by -0.19 eV in r²SCAN, and the segregation energies count from there. PBEsol and RPBE take r²SCAN's change. The perfect crystal's barriers are still the smaller cell's. A learned potential proposed the defect's forms and the hops between them, some of several atoms at once, within about 4.5 Å of the boundary. An optimiser of ours then relaxed on r²SCAN's forces the forms that might be lowest, and the forms and saddles of the lowest routes, aiming at 0.03 eV/Å, on 4 k-points and with a Gaussian smearing of 0.25 eV. Those runs had no spin. It passed by those of the host's hops that the potential, corrected by the case's DFT results, put about 0.3 eV or more under their route's top. For some lesser hop it found only a path that stays under the route's top, and no saddle. Hops in which atoms pass from site to site in a ring round the cell were left out. Each relaxed hop was traced from end to end, in steps that move no atom by more than about 1 Å, so a short one may have no points but its ends and its top. No frequencies were calculated. Each energy is a single point on 22 k-points, with a search for lower electronic states, extrapolated from a smearing of 0.15 eV. There the program solves a few k-points and interpolates to the rest, and the search's trials take a coarser mesh. The other methods are such single points on r²SCAN's deciding structures, on 22 k-points, scaled to their own volume of TaN: PBEsol (480 eV, lengths × 0.9954) and RPBE (480 eV, lengths × 1.0098). Lengths, charges and moments are r²SCAN's. A route is a chain of hops that carries Si on without end, at least partly along the named direction, and its migration barrier is its highest point over that defect's lowest form. A guest and its vacancy or extra atom travel together, within about half the cell's width, so routes on which they part are left out. Of the host's atoms only Ta was sent from site to site, so forms and routes with antisites weren't sought, though any that turned up count. They could raise or lower the barrier. Each migration barrier counts from the lowest state in its own cell, so where the boundary binds the mover it can have a higher one than the crystal and still carry more.", "known_errors": "In random cases without a gap, a second search, twice as hard and on another potential, changed the easiest direction's value by 0.03 eV on average (2% of the mean value), and by over 0.1 eV in 4 of 32, and the other direction's by 0.02 eV on average (1% of the mean value), and by over 0.1 eV in 3 of 32. In tests, mostly of metals' grain boundaries, a new search in a cell of about twice the area changed the easiest direction's value by 0.15 eV on average (8% of the mean value), and by over 0.1 eV in 7 of 12, and the other direction's by 0.13 eV on average (6% of the mean value), and by over 0.1 eV in 3 of 11. One ordered boundary or interface at 0 K isn't a real one, which is more disordered and has many routes. ", "lab_check": "Too few measurements could be compared to pass or fail our migration barriers in conducting compounds. The mean error of r²SCAN was 1.56 eV for 3 loosely measured activation energies of guests in films of TiN (205% of their size, with all of ours too high). Such measurements disagree widely, and a film may have open gaps between its grains.", "clean_boundary": {"method": "r²SCAN", "crystal": "WC type", "sigma": 13, "disorientation_deg": 27.8, "energy_J_m2": 2.089, "excess_volume_A": 0.3, "work_of_separation_J_m2": 4.46, "roomiest_hole_radius_A": 2.16, "roomiest_hole_radius_in_the_bulk_A": 1.84, "repeat_in_coincidence_cells": 1, "found_by": "A search of 6,827 trials on interatomic potentials, ranked by the learned PET-MAD, varied the grains' slide, the boundary's number of atoms and its repeat, at the crystal's composition. r²SCAN relaxed the lowest candidates, and this is the lowest of those that ended soundly, or the simplest that ties with it."}, "doubts": ["Some of these results are doubtful; see the notes after them."], "in_the_perfect_crystal": [{"defect": "Si in place of Ta, with one Ta vacancy", "searched": {"PET-MAD": {"starts": 41, "forms": 28, "paths": 264}, "r²SCAN": {"forms": 3, "paths": 2, "further_tops_looked_at": 1}}, "forms": [{"form": "A", "Si": {"neighbours_A": {"N": [1.77, 1.77, 1.77]}, "next_atom_beyond_those_A": 3.07, "Voronoi_volume_A3": 11.8, "from_the_nearest_Ta_site_A": 1.02, "Bader_charge_e": 2.43, "moment_muB": -0.01}, "emptiest_Ta_site_before_it_was_emptied": {"neighbours_A": {"N": [2.23, 2.23, 2.23, 2.23, 2.23, 2.23]}, "next_atom_beyond_those_A": 2.88, "Voronoi_volume_A3": 10.8}, "nearest_atom_to_that_site_now_A": 1.87, "Si_to_that_A": 1.87, "over_the_lowest_form_eV": {"r²SCAN": 0.0}}, {"form": "B", "Si": {"neighbours_A": {"N": [1.73, 1.73]}, "next_atom_beyond_those_A": 2.47, "Voronoi_volume_A3": 12.4, "from_the_nearest_Ta_site_A": 1.47, "Bader_charge_e": 1.84, "moment_muB": -0.0}, "emptiest_Ta_site_before_it_was_emptied": {"neighbours_A": {"N": [2.23, 2.23, 2.23, 2.23, 2.23, 2.23]}, "next_atom_beyond_those_A": 2.88, "Voronoi_volume_A3": 10.8}, "nearest_atom_to_that_site_now_A": 1.47, "Si_to_that_A": 1.47, "over_the_lowest_form_eV": {"r²SCAN": 0.49}}], "main_hops": [{"hop": 1, "between_forms": ["B", "B"], "atoms_that_move_A": [["Ta", 3.04], ["Si", 1.56]], "Si_at_the_top": {"neighbours_A": {"N": [1.96, 1.97]}, "next_atom_beyond_those_A": 2.33, "Voronoi_volume_A3": 11.2, "Bader_charge_e": 1.13, "moment_muB": 0.0}, "top_over_its_two_ends_eV": {"r²SCAN": [3.29, 3.29]}, "top_over_the_lowest_form_eV": {"r²SCAN": 3.78}}], "lowest_route_in_any_direction": {"hops_in_a_repeat": 3, "repeat_A": 2.94, "highest_hop": 1, "migration_barrier_eV": {"r²SCAN": 3.78, "PBEsol": 3.64, "RPBE": 3.33}}}], "at_the_boundary": [{"defect": "Si in place of Ta, with one Ta vacancy", "searched": {"PET-MAD": {"starts": 210, "forms": 284, "paths": 959}, "r²SCAN": {"forms": 41, "paths": 26, "further_tops_looked_at": 17}}, "forms": [{"form": "A", "Si": {"height_A": 0.77, "neighbours_A": {"N": [1.84]}, "next_atom_beyond_those_A": 2.65, "Voronoi_volume_A3": 15.4, "from_the_nearest_Ta_site_A": 1.01, "Bader_charge_e": 0.15}, "emptiest_Ta_site_before_it_was_emptied": {"height_A": 2.58, "neighbours_A": {"N": [2.21, 2.21, 2.21, 2.25, 2.25]}, "next_atom_beyond_those_A": 2.83, "Voronoi_volume_A3": 11.7}, "nearest_atom_to_that_site_now_A": 2.25, "Si_to_that_A": 3.19, "over_the_lowest_form_eV": {"r²SCAN": 0.0}}, {"form": "B", "Si": {"height_A": 0.77, "neighbours_A": {"N": [1.87]}, "next_atom_beyond_those_A": 2.65, "Voronoi_volume_A3": 15.3, "from_the_nearest_Ta_site_A": 1.01, "Bader_charge_e": -0.02, "moment_muB": 0.01}, "emptiest_Ta_site_before_it_was_emptied": {"height_A": 2.58, "neighbours_A": {"N": [2.21, 2.21, 2.21, 2.25, 2.25]}, "next_atom_beyond_those_A": 2.83, "Voronoi_volume_A3": 11.7}, "nearest_atom_to_that_site_now_A": 2.15, "Si_to_that_A": 4.24, "over_the_lowest_form_eV": {"r²SCAN": 0.78}}, {"form": "C", "Si": {"height_A": 0.69, "neighbours_A": {"N": [1.9, 1.91, 1.91]}, "next_atom_beyond_those_A": 2.73, "Voronoi_volume_A3": 14.7, "from_the_nearest_Ta_site_A": 1.85, "Bader_charge_e": 1.64, "moment_muB": -0.0}, "emptiest_Ta_site_before_it_was_emptied": {"height_A": 1.77, "neighbours_A": {"N": [2.24, 2.24, 2.26, 2.26, 2.48]}, "next_atom_beyond_those_A": 2.83, "Voronoi_volume_A3": 13.6}, "nearest_atom_to_that_site_now_A": 1.85, "Si_to_that_A": 1.85, "over_the_lowest_form_eV": {"r²SCAN": 0.88}}, {"form": "D", "Si": {"height_A": 1.56, "neighbours_A": {"N": [1.71, 1.79, 1.8]}, "next_atom_beyond_those_A": 2.47, "Voronoi_volume_A3": 9.4, "from_the_nearest_Ta_site_A": 0.72, "Bader_charge_e": 2.36, "moment_muB": 0.01}, "emptiest_Ta_site_before_it_was_emptied": {"height_A": 1.27, "neighbours_A": {"N": [2.03, 2.16, 2.18, 2.18, 2.19, 2.19]}, "next_atom_beyond_those_A": 2.85, "Voronoi_volume_A3": 10.0}, "nearest_atom_to_that_site_now_A": 1.86, "Si_to_that_A": 2.38, "over_the_lowest_form_eV": {"r²SCAN": 2.22}}, {"form": "E", "Si": {"height_A": 1.42, "neighbours_A": {"N": [1.77, 1.84, 1.84]}, "next_atom_beyond_those_A": 2.47, "Voronoi_volume_A3": 9.6, "from_the_nearest_Ta_site_A": 0.58, "Bader_charge_e": 2.16, "moment_muB": -0.0}, "emptiest_Ta_site_before_it_was_emptied": {"height_A": 3.35, "neighbours_A": {"N": [2.23, 2.23, 2.23, 2.23, 2.23, 2.23]}, "next_atom_beyond_those_A": 2.88, "Voronoi_volume_A3": 10.8}, "nearest_atom_to_that_site_now_A": 2.31, "Si_to_that_A": 5.15, "over_the_lowest_form_eV": {"r²SCAN": 2.46}}, {"form": "F", "Si": {"height_A": 1.38, "neighbours_A": {"N": [1.71, 1.75, 1.84]}, "next_atom_beyond_those_A": 2.45, "Voronoi_volume_A3": 9.6, "from_the_nearest_Ta_site_A": 0.67, "Bader_charge_e": 2.34}, "emptiest_Ta_site_before_it_was_emptied": {"height_A": 0.4, "neighbours_A": {"N": [2.1, 2.1, 2.21, 2.21, 2.32, 2.32, 2.4]}, "next_atom_beyond_those_A": 2.83, "Voronoi_volume_A3": 10.0}, "nearest_atom_to_that_site_now_A": 2.1, "Si_to_that_A": 2.98, "over_the_lowest_form_eV": {"r²SCAN": 3.17}}, {"form": "G", "Si": {"height_A": 1.36, "neighbours_A": {"N": [1.75, 1.83, 1.91]}, "next_atom_beyond_those_A": 2.36, "Voronoi_volume_A3": 9.2, "from_the_nearest_Ta_site_A": 0.74, "Bader_charge_e": 1.84, "moment_muB": 0.0}, "emptiest_Ta_site_before_it_was_emptied": {"height_A": 1.26, "neighbours_A": {"N": [2.11, 2.11, 2.16, 2.16, 2.26, 2.26]}, "next_atom_beyond_those_A": 2.88, "Voronoi_volume_A3": 10.5}, "nearest_atom_to_that_site_now_A": 1.82, "Si_to_that_A": 3.41, "host_atoms_well_off_their_sites": 1, "over_the_lowest_form_eV": {"r²SCAN": 3.85}}], "main_hops": [{"hop": 1, "between_forms": ["B", "C"], "atoms_that_move_A": [["Ta", 2.64], ["Si", 1.5]], "Si_at_the_top": {"height_A": 0.71, "neighbours_A": {"N": [1.87, 1.94, 1.96]}, "next_atom_beyond_those_A": 2.8, "Voronoi_volume_A3": 13.7, "Bader_charge_e": 1.52}, "top_over_its_two_ends_eV": {"r²SCAN": [2.69, 2.59]}, "top_over_the_lowest_form_eV": {"r²SCAN": 3.47}}, {"hop": 2, "between_forms": ["D", "G"], "atoms_that_move_A": [["Ta", 1.71], ["Si", 1.27]], "Si_at_the_top": {"height_A": 1.6, "neighbours_A": {"N": [1.78, 1.79, 1.88, 2.07]}, "next_atom_beyond_those_A": 2.41, "Voronoi_volume_A3": 8.5, "Bader_charge_e": 2.37, "moment_muB": 0.0}, "top_over_its_two_ends_eV": {"r²SCAN": [2.27, 0.64]}, "top_over_the_lowest_form_eV": {"r²SCAN": 4.49}}, {"hop": 3, "between_forms": ["one that isn't listed", "one that isn't listed"], "atoms_that_move_A": [["Ta", 2.59]], "Ta_at_the_top": {"height_A": 2.41, "neighbours_A": {"N": [1.9, 1.91]}, "next_atom_beyond_those_A": 2.55, "Voronoi_volume_A3": 12.7, "Bader_charge_e": 2.05, "moment_muB": -0.01}, "top_over_the_lowest_form_eV": {"r²SCAN": 5.56}}, {"hop": 4, "between_forms": ["F", "E"], "atoms_that_move_A": [["Ta", 3.04]], "Ta_at_the_top": {"height_A": 1.74, "neighbours_A": {"N": [1.97, 1.98, 2.16, 2.26]}, "next_atom_beyond_those_A": 2.66, "Voronoi_volume_A3": 12.4, "Bader_charge_e": 1.95, "moment_muB": 0.02}, "top_over_its_two_ends_eV": {"r²SCAN": [2.52, 3.23]}, "top_over_the_lowest_form_eV": {"r²SCAN": 5.69}}, {"hop": 5, "between_forms": ["one that isn't listed", "E"], "atoms_that_move_A": [["Ta", 2.89]], "Ta_at_the_top": {"height_A": 1.88, "neighbours_A": {"N": [2.0, 2.0, 2.1, 2.17]}, "next_atom_beyond_those_A": 2.64, "Voronoi_volume_A3": 12.3, "Bader_charge_e": 2.02, "moment_muB": 0.0}, "top_over_the_lowest_form_eV": {"r²SCAN": 5.69}}], "lowest_route_along_[0001]": {"hops_in_a_repeat": 4, "repeat_A": {"[0001]": 2.88, "[5-720]": 0.0}, "highest_hop": 1, "migration_barrier_eV": {"r²SCAN": 3.47, "PBEsol": 3.33, "RPBE": 3.15}}, "lowest_route_along_[5-720]": {"hops_in_a_repeat": 30, "repeat_A": {"[0001]": 0.0, "[5-720]": 10.59}, "highest_hop": 5, "migration_barrier_eV": {"r²SCAN": 5.69, "PBEsol": 5.56, "RPBE": 5.37}}}], "result": {"in the perfect crystal": {"migration_barrier_eV": {"r²SCAN": 3.78, "PBEsol": 3.64, "RPBE": 3.33}}, "along [0001]": {"migration_barrier_eV": {"r²SCAN": 3.47, "PBEsol": 3.33, "RPBE": 3.15}}, "along [5-720]": {"migration_barrier_eV": {"r²SCAN": 5.69, "PBEsol": 5.56, "RPBE": 5.37}}, "segregation_energy_eV_negative_if_bound": {"r²SCAN": -2.35, "PBEsol": -2.14, "RPBE": -2.19}, "easiest_top_over_the_lowest_state_in_the_perfect_crystal_eV": {"r²SCAN": 1.12, "PBEsol": 1.2, "RPBE": 0.96}, "easiest_direction_less_the_perfect_crystal_eV": {"r²SCAN": -0.31, "PBEsol": -0.3, "RPBE": -0.18}, "agreement": "The methods agree on the sign. In r²SCAN, PBEsol and RPBE the migration barrier is lower along the boundary. They span 0.13 eV, or 42% of the largest.", "with_the_segregation_energy_counted": {"about": "That difference plus the segregation energy is the change in the activation energy of the flux that this defect carries, while it's dilute and in equilibrium with the perfect crystal. A strongly bound one soon fills its sites, and then gains less. Another defect may carry more.", "easiest_direction_less_the_perfect_crystal_eV": {"r²SCAN": -2.66, "PBEsol": -2.44, "RPBE": -2.37}, "agreement": "The methods agree on the sign. In r²SCAN, PBEsol and RPBE that flux has a lower activation energy along the boundary. They span 0.29 eV, or 11% of the largest."}, "log10_rates": {"about": "The common logarithm of (kT/h) exp(−E/kT), per second, with that migration barrier as E. The prefactor is assumed, and entropies and correlation are left out, so it may be off by a few powers of ten. It's for a defect that is already there.", "at_100_C": {"easiest direction": {"r²SCAN": -34.0, "PBEsol": -32.1, "RPBE": -29.7, "spread": 4.3}, "perfect crystal": {"r²SCAN": -38.2, "PBEsol": -36.3, "RPBE": -32.1, "spread": 6.1}}, "at_400_C": {"easiest direction": {"r²SCAN": -12.8, "PBEsol": -11.8, "RPBE": -10.4, "spread": 2.4}, "perfect crystal": {"r²SCAN": -15.2, "PBEsol": -14.1, "RPBE": -11.8, "spread": 3.4}}}}, "structures": {"of": "Si in place of Ta, with one Ta vacancy, at the boundary, relaxed in r²SCAN", "cell_A": [[8.6542, 0.0, 0.0], [0.0, 10.5877, 0.0], [0.0, 0.0, 25.9979]], "boundary_at_z_A": 13.0, "symbols": "N N N N N N N N N N N N N N N Ta Ta Ta Ta Ta Ta Ta Ta Ta Ta Ta Ta Ta Ta Ta Ta Ta Ta N N N N N N N N N N N N N N N N N N N N N N N N N N N N N N N N N N N N N N N N N N N N N N N N N N N N N N N N N N N N N N N N N N N N N N N N N N N N N N N N N N N N N N N N N N N N N Ta Ta Ta Ta Ta Ta Ta Ta Ta Ta Ta Ta Ta Ta Ta Ta Ta Ta Ta Ta Ta Ta Ta Ta Ta Ta Ta Ta Ta Ta Ta Ta Ta Ta Ta Ta Ta Ta Ta Ta Ta Ta Ta Ta Ta Ta Ta Ta Ta Ta Ta Ta Ta Ta Ta Ta Ta Ta Ta Ta Ta Ta Ta Ta Ta Ta Ta Ta Ta Ta Ta Ta Ta Ta Ta Ta Ta Ta Ta Ta Ta Ta Ta Ta Ta Ta Ta Ta Si", "lowest_form_A": [[0.72, 4.06, 0.29], [0.72, 6.65, 0.44], [0.72, 0.65, 1.41], [2.16, 7.12, 24.24], [0.72, 9.45, 25.33], [3.61, 4.06, 0.29], [3.61, 6.65, 0.44], [3.61, 0.65, 1.41], [5.05, 7.12, 24.24], [3.61, 9.45, 25.33], [6.49, 4.06, 0.29], [6.49, 6.65, 0.44], [6.49, 0.65, 1.41], [7.93, 7.12, 24.24], [6.49, 9.45, 25.33], [2.16, 8.17, 0.4], [2.16, 5.35, 1.26], [0.72, 2.62, 1.75], [0.72, 2.69, 24.22], [0.72, 5.56, 24.72], [2.16, 0.36, 25.87], [5.05, 8.17, 0.4], [5.05, 5.35, 1.26], [3.61, 2.62, 1.75], [3.61, 2.69, 24.22], [3.61, 5.56, 24.72], [5.05, 0.36, 25.87], [7.93, 8.17, 0.4], [7.93, 5.35, 1.26], [6.49, 2.62, 1.75], [6.49, 2.69, 24.22], [6.49, 5.56, 24.72], [7.93, 0.36, 25.87], [0.72, 8.63, 2.16], [0.72, 5.77, 2.94], [0.73, 3.0, 3.76], [0.73, 0.11, 4.28], [0.73, 7.85, 5.0], [0.73, 5.0, 5.71], [0.73, 2.12, 6.41], [0.73, 9.88, 7.13], [0.73, 7.05, 7.82], [0.73, 4.18, 8.51], [0.65, 1.4, 9.2], [0.59, 9.09, 9.89], [0.65, 6.17, 10.56], [0.74, 3.44, 11.21], [2.16, 1.02, 12.46], [2.16, 6.52, 13.36], [2.16, 3.93, 13.39], [2.16, 9.93, 14.5], [2.16, 1.94, 15.17], [2.16, 4.8, 15.94], [2.16, 7.56, 16.85], [2.16, 10.47, 17.3], [2.16, 2.73, 18.0], [2.16, 5.58, 18.73], [2.16, 8.45, 19.44], [2.16, 0.7, 20.12], [2.16, 3.55, 20.81], [2.16, 6.4, 21.54], [2.16, 9.23, 22.31], [2.16, 1.56, 22.9], [2.16, 4.3, 23.66], [3.6, 8.63, 2.16], [3.6, 5.77, 2.94], [3.6, 3.0, 3.76], [3.6, 0.11, 4.28], [3.6, 7.85, 5.0], [3.6, 5.0, 5.71], [3.6, 2.12, 6.41], [3.6, 9.88, 7.13], [3.6, 7.05, 7.82], [3.6, 4.18, 8.51], [3.68, 1.4, 9.2], [3.74, 9.09, 9.89], [3.68, 6.17, 10.56], [3.59, 3.44, 11.22], [5.0, 1.08, 12.28], [5.03, 6.51, 13.28], [5.05, 3.91, 13.42], [5.04, 9.91, 14.39], [5.05, 1.93, 15.14], [5.05, 4.8, 15.93], [5.05, 7.57, 16.77], [5.05, 10.46, 17.28], [5.05, 2.73, 17.99], [5.05, 5.58, 18.72], [5.05, 8.45, 19.43], [5.05, 0.7, 20.11], [5.05, 3.55, 20.81], [5.05, 6.4, 21.54], [5.05, 9.23, 22.31], [5.05, 1.56, 22.9], [5.05, 4.3, 23.66], [6.49, 8.63, 2.15], [6.49, 5.77, 2.94], [6.49, 3.0, 3.75], [6.49, 0.11, 4.27], [6.49, 7.84, 4.99], [6.49, 5.0, 5.7], [6.49, 2.13, 6.4], [6.49, 9.88, 7.08], [6.49, 7.03, 7.79], [6.49, 4.18, 8.51], [6.49, 1.31, 9.26], [6.49, 9.04, 9.87], [6.49, 6.29, 10.65], [6.49, 3.43, 11.23], [7.98, 1.08, 12.28], [7.95, 6.51, 13.28], [7.93, 3.91, 13.42], [7.94, 9.91, 14.39], [7.94, 1.93, 15.14], [7.93, 4.8, 15.93], [7.93, 7.57, 16.77], [7.93, 10.46, 17.28], [7.93, 2.73, 17.99], [7.93, 5.58, 18.72], [7.93, 8.45, 19.43], [7.93, 0.7, 20.11], [7.93, 3.55, 20.81], [7.93, 6.4, 21.54], [7.93, 9.23, 22.31], [7.93, 1.56, 22.9], [7.93, 4.3, 23.66], [2.16, 10.25, 2.64], [2.16, 7.43, 3.36], [2.16, 4.56, 4.07], [2.16, 1.75, 4.75], [2.16, 9.48, 5.5], [2.16, 6.64, 6.2], [2.16, 3.77, 6.9], [2.16, 0.93, 7.64], [2.16, 8.73, 8.51], [2.16, 5.82, 8.97], [2.16, 2.92, 9.74], [2.16, 5.05, 11.68], [0.78, 10.13, 12.9], [0.73, 2.37, 13.39], [0.71, 5.21, 14.25], [2.16, 7.97, 14.89], [0.72, 0.32, 15.65], [0.72, 3.15, 16.35], [0.72, 6.01, 17.08], [0.72, 8.83, 17.77], [0.72, 1.11, 18.47], [0.72, 3.96, 19.17], [0.72, 6.81, 19.9], [0.72, 9.66, 20.62], [0.72, 1.93, 21.28], [0.72, 4.75, 21.98], [0.72, 7.6, 22.75], [0.72, 10.56, 23.42], [5.05, 10.25, 2.64], [5.05, 7.42, 3.35], [5.05, 4.56, 4.07], [5.05, 1.75, 4.73], [5.05, 9.47, 5.46], [5.05, 6.62, 6.16], [5.05, 3.77, 6.88], [5.05, 0.93, 7.58], [5.06, 8.65, 8.26], [5.06, 5.82, 8.96], [5.04, 2.97, 9.7], [5.05, 0.04, 10.35], [4.94, 7.86, 11.14], [5.04, 5.0, 11.7], [3.55, 10.13, 12.9], [3.6, 2.37, 13.39], [3.61, 5.21, 14.25], [5.04, 7.94, 14.76], [3.61, 0.32, 15.65], [3.61, 3.15, 16.35], [3.61, 6.01, 17.08], [3.61, 8.83, 17.77], [3.61, 1.11, 18.47], [3.61, 3.96, 19.17], [3.61, 6.81, 19.9], [3.61, 9.66, 20.62], [3.61, 1.93, 21.28], [3.61, 4.75, 21.98], [3.61, 7.6, 22.75], [3.61, 10.56, 23.42], [7.93, 10.25, 2.64], [7.94, 7.42, 3.35], [7.94, 4.56, 4.07], [7.94, 1.75, 4.73], [7.94, 9.47, 5.46], [7.94, 6.62, 6.16], [7.94, 3.77, 6.88], [7.93, 0.93, 7.58], [7.92, 8.65, 8.26], [7.93, 5.82, 8.96], [7.94, 2.97, 9.7], [7.93, 0.04, 10.35], [8.04, 7.86, 11.14], [7.94, 5.0, 11.7], [6.49, 10.2, 12.83], [6.49, 2.39, 13.34], [6.49, 5.22, 14.24], [7.94, 7.94, 14.76], [6.49, 0.31, 15.61], [6.49, 3.14, 16.34], [6.49, 6.02, 17.07], [6.49, 8.82, 17.75], [6.49, 1.1, 18.46], [6.49, 3.96, 19.17], [6.49, 6.82, 19.9], [6.49, 9.66, 20.61], [6.49, 1.93, 21.28], [6.49, 4.75, 21.98], [6.49, 7.6, 22.75], [6.49, 10.56, 23.42], [2.16, 7.98, 12.23]], "top_of_the_easiest_route_A": [[0.72, 4.06, 0.29], [0.72, 6.65, 0.44], [0.72, 0.65, 1.41], [2.16, 7.12, 24.24], [0.72, 9.45, 25.33], [3.61, 4.06, 0.29], [3.61, 6.65, 0.44], [3.61, 0.65, 1.41], [5.05, 7.12, 24.24], [3.61, 9.45, 25.33], [6.49, 4.06, 0.29], [6.49, 6.65, 0.44], [6.49, 0.65, 1.41], [7.93, 7.12, 24.24], [6.49, 9.45, 25.33], [2.16, 8.17, 0.4], [2.16, 5.35, 1.26], [0.72, 2.62, 1.75], [0.72, 2.69, 24.22], [0.72, 5.56, 24.72], [2.16, 0.36, 25.87], [5.05, 8.17, 0.4], [5.05, 5.35, 1.26], [3.61, 2.62, 1.75], [3.61, 2.69, 24.22], [3.61, 5.56, 24.72], [5.05, 0.36, 25.87], [7.93, 8.17, 0.4], [7.93, 5.35, 1.26], [6.49, 2.62, 1.75], [6.49, 2.69, 24.22], [6.49, 5.56, 24.72], [7.93, 0.36, 25.87], [0.72, 8.63, 2.15], [0.72, 5.76, 2.94], [0.72, 2.99, 3.76], [0.72, 0.11, 4.26], [0.72, 7.83, 4.98], [0.73, 4.98, 5.71], [0.73, 2.12, 6.41], [0.72, 9.88, 7.06], [0.74, 7.01, 7.79], [0.73, 4.16, 8.52], [0.73, 1.32, 9.29], [0.64, 9.09, 9.78], [0.67, 6.19, 10.58], [0.73, 3.42, 11.25], [2.18, 1.09, 12.34], [2.28, 6.54, 13.26], [2.17, 3.92, 13.44], [2.12, 9.93, 14.47], [2.16, 1.95, 15.18], [2.16, 4.81, 15.95], [2.16, 7.59, 16.8], [2.16, 10.48, 17.31], [2.16, 2.75, 18.01], [2.16, 5.6, 18.73], [2.16, 8.46, 19.44], [2.16, 0.71, 20.13], [2.16, 3.56, 20.82], [2.16, 6.4, 21.54], [2.16, 9.24, 22.31], [2.16, 1.56, 22.91], [2.16, 4.3, 23.66], [3.61, 8.63, 2.15], [3.61, 5.76, 2.94], [3.61, 2.99, 3.76], [3.61, 0.11, 4.27], [3.61, 7.83, 4.98], [3.61, 4.98, 5.72], [3.61, 2.12, 6.42], [3.61, 9.88, 7.06], [3.61, 7.02, 7.8], [3.61, 4.18, 8.54], [3.51, 1.37, 9.22], [3.48, 9.05, 9.66], [3.6, 6.25, 10.73], [3.62, 3.43, 11.23], [5.04, 1.04, 12.47], [4.97, 6.52, 13.3], [5.05, 3.92, 13.43], [5.06, 9.93, 14.49], [5.04, 1.96, 15.19], [5.05, 4.81, 15.95], [5.05, 7.59, 16.81], [5.05, 10.48, 17.32], [5.05, 2.75, 18.01], [5.05, 5.6, 18.73], [5.05, 8.46, 19.45], [5.05, 0.71, 20.13], [5.05, 3.56, 20.82], [5.05, 6.4, 21.54], [5.05, 9.24, 22.31], [5.05, 1.56, 22.91], [5.05, 4.3, 23.66], [6.49, 8.63, 2.15], [6.49, 5.76, 2.94], [6.49, 2.99, 3.76], [6.49, 0.11, 4.27], [6.49, 7.83, 4.98], [6.49, 4.98, 5.71], [6.48, 2.12, 6.41], [6.48, 9.88, 7.08], [6.48, 7.0, 7.78], [6.48, 4.16, 8.52], [6.56, 1.38, 9.2], [6.7, 8.97, 9.8], [6.58, 6.2, 10.59], [6.48, 3.42, 11.22], [7.91, 1.13, 12.33], [7.95, 6.54, 13.25], [7.94, 3.94, 13.45], [7.94, 9.93, 14.46], [7.93, 1.96, 15.17], [7.94, 4.82, 15.93], [7.94, 7.59, 16.78], [7.93, 10.48, 17.31], [7.93, 2.75, 18.01], [7.93, 5.6, 18.73], [7.93, 8.46, 19.44], [7.93, 0.71, 20.13], [7.93, 3.56, 20.82], [7.93, 6.4, 21.54], [7.93, 9.24, 22.31], [7.93, 1.56, 22.91], [7.93, 4.3, 23.66], [2.16, 10.25, 2.63], [2.16, 7.42, 3.34], [2.16, 4.54, 4.07], [2.17, 1.75, 4.74], [2.16, 9.46, 5.44], [2.17, 6.6, 6.16], [2.17, 3.76, 6.9], [2.16, 0.92, 7.59], [2.14, 8.65, 8.21], [2.17, 5.83, 9.02], [2.17, 2.95, 9.73], [2.19, -0.11, 10.4], [2.15, 5.0, 11.71], [0.7, 10.23, 12.89], [0.72, 2.4, 13.37], [0.73, 5.25, 14.24], [2.17, 7.97, 14.8], [0.72, 0.34, 15.66], [0.72, 3.17, 16.36], [0.72, 6.04, 17.08], [0.72, 8.84, 17.77], [0.72, 1.12, 18.48], [0.72, 3.97, 19.18], [0.72, 6.82, 19.91], [0.72, 9.67, 20.62], [0.72, 1.94, 21.28], [0.72, 4.76, 21.99], [0.72, 7.61, 22.76], [0.72, 10.56, 23.42], [5.05, 10.25, 2.63], [5.05, 7.42, 3.34], [5.05, 4.54, 4.07], [5.05, 1.74, 4.75], [5.05, 9.47, 5.45], [5.05, 6.6, 6.17], [5.05, 3.75, 6.91], [5.05, 0.91, 7.66], [5.05, 8.64, 8.2], [5.06, 5.84, 9.02], [5.05, 2.91, 9.75], [5.04, 9.41, 10.79], [5.08, 5.0, 11.7], [3.58, 10.15, 12.96], [3.61, 2.37, 13.39], [3.61, 5.17, 14.29], [5.05, 7.97, 14.82], [3.6, 0.34, 15.68], [3.6, 3.15, 16.37], [3.61, 6.03, 17.09], [3.6, 8.84, 17.78], [3.6, 1.12, 18.49], [3.61, 3.97, 19.18], [3.61, 6.82, 19.91], [3.61, 9.67, 20.62], [3.61, 1.94, 21.29], [3.61, 4.76, 21.99], [3.61, 7.61, 22.76], [3.61, 10.56, 23.42], [7.93, 10.25, 2.63], [7.93, 7.42, 3.34], [7.93, 4.54, 4.07], [7.93, 1.75, 4.74], [7.93, 9.47, 5.44], [7.94, 6.6, 6.15], [7.93, 3.75, 6.88], [7.93, 0.92, 7.58], [7.95, 8.64, 8.21], [7.94, 5.79, 8.96], [7.93, 2.94, 9.72], [7.9, 0.02, 10.37], [8.02, 7.83, 11.1], [7.94, 5.0, 11.7], [6.48, 10.26, 12.96], [6.49, 2.41, 13.4], [6.5, 5.25, 14.24], [7.94, 7.96, 14.76], [6.49, 0.34, 15.68], [6.49, 3.17, 16.36], [6.49, 6.04, 17.08], [6.49, 8.84, 17.77], [6.49, 1.12, 18.49], [6.49, 3.97, 19.18], [6.49, 6.82, 19.91], [6.49, 9.67, 20.62], [6.49, 1.94, 21.28], [6.49, 4.76, 21.99], [6.49, 7.61, 22.76], [6.49, 10.56, 23.42], [3.69, 7.44, 12.29]]}, "notes_on_the_results": {"doubts": ["For Si in place of Ta, with one Ta vacancy, in the perfect crystal: the final single point at its highest point in any direction is magnetic, which lowers it by 0.07 eV in r²SCAN, and it wasn't relaxed in that state."]}, "run_times": ["search for forms and paths on the learned potential PET-MAD (215 atoms): 8,761 s on 16 vCPUs (Intel Xeon).", "r²SCAN relaxations of forms, paths and saddles in the DFT code, 22 runs (215 atoms): 48 to 314 s each on one H100.", "force constants on the learned potential PET-MAD, from which DFT's optimiser starts, 19 runs (215 atoms): 126 to 423 s each on 8 vCPUs (AMD EPYC, Intel Xeon).", "search for forms and paths on the learned potential PET-MAD, 13 runs (127 to 215 atoms): 3 to 3,310 s each on 8 vCPUs (AMD EPYC, Intel Xeon).", "r²SCAN single point, with a search for lower electronic states, in the DFT code, 18 runs (127 to 432 atoms): 97 to 419 s each on one H100.", "PBEsol stresses of the perfect crystal, for its lattice, in the DFT code (2 atoms): 7 s on 16 vCPUs (AMD EPYC).", "PBEsol single point, with a search for lower electronic states, in the DFT code, 6 runs (127 to 215 atoms): 26 to 50 s each on one H100.", "RPBE stresses of the perfect crystal, for its lattice, in the DFT code (2 atoms): 10 s on 16 vCPUs (AMD EPYC).", "RPBE single point, with a search for lower electronic states, in the DFT code, 6 runs (127 to 215 atoms): 32 to 73 s each on one H100.", "r²SCAN single point, with a search for lower electronic states, in the DFT code, in which at least one calculation stopped for want of memory: 155 s on 16 vCPUs (Intel Xeon).", "r²SCAN single point, with a search for lower electronic states, in the DFT code (216 atoms): 1,063 s on 32 vCPUs (AMD EPYC).", "PBEsol single point, with a search for lower electronic states, in the DFT code, 2 runs (128 to 216 atoms): 308 to 1,572 s each on 16 vCPUs (AMD EPYC).", "RPBE single point, with a search for lower electronic states, in the DFT code, 2 runs (128 to 216 atoms): 261 to 1,078 s each on 16 vCPUs (AMD EPYC, Intel Xeon).", "r²SCAN relaxations of forms, paths and saddles in the DFT code, 5 runs (127 atoms): 738 to 4,443 s each on 8 vCPUs (AMD EPYC 9755).", "r²SCAN single point, with a search for lower electronic states, in the DFT code (128 atoms): 491 s on 16 vCPUs (AMD EPYC).", "r²SCAN relaxation (127 atoms): 532 s on 8 vCPUs (Intel Xeon).", "r²SCAN relaxation (431 atoms): 48 s on one H100."]}